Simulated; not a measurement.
{"formula": "GeRuS", "space_group": "Pmn2_1", "property": "effective masses", "method": {"name": "r²SCAN without spin–orbit coupling or phonons, as the bare bands' conductivity masses, averaged over each edge's carriers at 300 K", "program": "The DFT code and BoltzTraP2 26.3.1", "known_error": "We have no test on the edges of a gap that may lie between d levels, whose masses depend strongly on the functional."}, "notes": ["A carrier's mass is the harmonic mean over directions.", "The distance to the next band is the least at one k-point, among the states within 0.1 eV of the edge.", "Coordinates of k are in the reciprocal axes of the conventional cell."], "caution": "Some of these results are doubtful; see the notes after them.", "structure": {"cell": {"a": 2.969, "b": 5.312, "c": 6.063}, "sites": [["Ge", "2a", 0, 0.0794, 0], ["Ru", "2a", 0, 0.2752, 0.3592], ["S", "2a", 0, 0.4236, 0.7373]], "relaxed_in": "r²SCAN", "starting_structure": "a calculated one from the Alexandria database"}, "values": {"electron_mass_mₑ": 0.8, "electron_masses_by_direction_mₑ": {"along b": 0.46, "along a": 0.92, "along c": 2.2}, "electron_density_of_states_mass_mₑ": 1.5, "effective_density_of_conduction_states_at_300_K_per_cm3": 4.6e+19, "conduction_bottom_at": "near k = (0.19, 0, 0)", "distance_to_the_next_conduction_band_eV": 0.37, "hole_mass_mₑ": 1.1, "hole_masses_by_direction_mₑ": {"along c": 0.65, "along a": 1.6, "along b": 1.8}, "hole_density_of_states_mass_mₑ": 3.3, "effective_density_of_valence_states_at_300_K_per_cm3": 1.5e+20, "valence_top_at": "near k = (0.2, 0.02, 0.42)", "distance_to_the_next_valence_band_eV": 0.0}, "ground_state": {"method": "r²SCAN", "program": "dft", "energy_above_hull_meV_per_atom": 20, "magnetic_order": "none"}, "notes_on_the_results": {"notes": ["HSE06 puts the valence top at zone-boundary point k = (0.5, 0, 0.5), so the holes' masses may differ from these.", "The remaining notes are on the crystal's structure and ground state.", "The crystal lies 20 meV per atom above another structure of this formula, one from Alexandria in space group Pmn2_1 too but with its atoms arranged differently.", "At its size, the gap in r²SCAN is typically 20 to 40% too narrow, by our tests, and can be under half the real one."]}, "run_times": {"this_property": ["r²SCAN single point with band energies, 6 runs (6 atoms, 240 k-points): from 8 s (bands at 2 k-points) to 22 s (bands at 286 k-points) on 4 vCPUs (AMD EPYC), summing to 1.7 min.", "BoltzTraP2, band interpolation and Boltzmann transport (6 atoms, 6 bands, 588 irreducible k-points): 7 s on 4 vCPUs (AMD EPYC).", "Together these used 7.1 vCPU-minutes."]}}